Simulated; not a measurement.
{"formula": "Zr3InN", "space_group": "C2/m", "property": "optical response and colour of a metal", "method": {"name": "r²SCAN", "program": "dft", "known_error": "In our tests on 21 metals, its reflectance near 633 nm missed the measured one by 4 percentage points in the median, but by 19 to 28 in copper, TiN and AuAl₂, and in an earlier test by 38 in VN."}, "notes": ["The spectrum is that of independent particles, without local fields or spin–orbit coupling. The free electrons' damping isn't calculated, but taken as 0.1 eV. The transitions between bands are smeared by 0.1 eV, and their lifetimes, which would smooth peaks and dips, are left out.", "A reflectance is a flat surface's at normal incidence, and the colour is that of its mirror reflection in daylight. They and ε are means over polarisations. The film is free-standing and has that mean ε, and the sunlight is AM1.5G. The sphere is far smaller than the wavelength, and a value for a range is a mean over photon energy.", "The lowest plasmon is taken as the first energy at which ε₁ rises through zero with an ε₂ under 2, or under 5 if that zero is sharp. The strongest peak of energy loss can lie far higher. Over 8 eV ε₁ often grazes zero, so the plasmon can be many eV wide, and another zero could have counted. Its energy hasn't been tested against measurement."], "structure": {"cell": {"a": 11.893, "b": 3.262, "c": 11.062, "beta": 118.16}, "sites": [["Zr", "4i", 0.1204, 0, 0.2291], ["Zr", "4i", 0.131, 0, 0.7308], ["Zr", "4i", 0.3703, 0, 0.0154], ["In", "4i", 0.3771, 0, 0.5197], ["N", "4i", 0.2522, 0, 0.1301]], "relaxed_in": "r²SCAN", "starting_structure": "a calculated one from the Alexandria database"}, "values": {"unscreened_plasma_energy_of_free_electrons_eV": 2.63, "least_unscreened_plasma_energy_over_polarisations_eV": 1.46, "polarisation_of_plasmon_and_onset": "in the direction in which the crystal conducts best", "lowest_plasmon_eV": 14.43, "interband_onset_eV": null, "reflectance_percent": {"450 nm": 52, "550 nm": 54, "633 nm": 54, "650 nm": 54}, "permittivity_at_633_nm": {"ε1": 4.0, "ε2": 23}, "interband_ε2": {"0.5 eV": 42, "0.75 eV": 36, "1 eV": 31, "1.25 eV": 28, "1.5 eV": 25, "2 eV": 23, "3 eV": 15, "5 eV": 8.7}, "colour_CIELAB": {"L*": 78, "a*": -1, "b*": 2, "C*": 2}, "sunlight_absorbed_by_an_opaque_piece_percent": 45, "daylight_through_a_10_nm_film_percent": 20, "width_of_hyperbolic_range_eV": 0.0, "absorption_of_a_small_sphere_in_water_um2_per_um3": {"400 to 700 nm": 14, "700 to 1350 nm": 4.5}, "mean_interband_ε2_from_800_to_2500_nm": 31}, "ground_state": {"method": "r²SCAN", "program": "dft", "energy_above_hull_meV_per_atom": 75, "magnetic_order": "none"}, "notes_on_the_results": {"notes": ["The free electrons' plasma energy is 2.63 eV (3.5 along b, 2.5 at 8° from a and 1.5 nearly perpendicular to the ab plane). The plasmon is given for light polarised in the direction in which the crystal conducts best. That polarisation's ε₁ first rises through zero at 0.74 eV, but with an ε₂ of 28 that is too damped to count as a plasmon. The lowest zero that is sharp, or has little loss, is the plasmon at 14.43 eV.", "For light polarised in the direction in which the crystal conducts best, the ε₂ of the transitions between bands is already over 1 at 0.3 eV, the lowest energy that is looked at, so no onset is given. A clear window, in which it stays under 1 just above the plasmon, is looked for only where the plasmon lies under 5 eV.", "At 633 nm, depending on the polarisation, the reflectance runs from 50 to 56%, a contrast of 6 points.", "The absorption of a small sphere of it in water has no strong, clear peak between 0.5 and 5 eV, but rises to 55 μm² per μm³ by 5 eV. The sphere's plasmon needs ε₁ near −3.5 and a small ε₂.", "From 3.33 eV to 5.60 eV, ε₁ is negative for one polarisation and positive for another, and that is the widest of several such stretches. But to count as hyperbolic it has to be larger in size than ε₂ in both, and no such range is 0.05 eV wide. Within that stretch it comes nearest at 3.60 eV, where ε is −3.1 + 12i along b and 1.7 + 11i at 15° from c.", "The remaining notes are on the crystal's structure and ground state.", "The crystal lies 75 meV per atom above another structure of this formula, one built by analogy with a form of Zr₃AlN, in space group Cmcm."]}, "run_times": {"this_property": ["r²SCAN single point with independent-particle optics (10 atoms, 400 k-points, 142 bands, k·p interpolation between the k-points): 51 s on 16 vCPUs (AMD EPYC)."]}}